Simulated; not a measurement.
{"formula": "TaPtGa", "space_group": "F-43m", "property": "point defect", "of": {"defect": "Ta vacancy"}, "method": {"name": "HSE06 supercell at one k-point, with the atoms held where r²SCAN left them after a search in PBEsol, and corrected for its size", "program": "VASP 6.6.1, with our DFT code for the band gap and the permittivities, our DFT code for the step to the valence-band top, and pydefect 0.10.1 for the correction", "known_error": "This sort of defect wasn't checked systematically, but donors' levels deeper than 0.1 eV were 0.3 eV from measured ones on average, and anion vacancies' 0.5 eV. Any check of this hybrid's levels against measurement, here or in the notes, used r²SCAN's step from the supercell's highest filled level to the valence-band top. None was repeated with the hybrid's own step, which is used here. That step is calculated in our DFT code, and is taken to be the same in VASP."}, "notes": ["This method has missed carriers that trap themselves on low-spin Co in its oxides, so it may miss one on Pt here, and a level near a band edge may in truth be deeper.", "Each charge's spin was chosen at a k-point that splits degenerate levels, and in PBEsol unless another came close there, so a higher one may be the true one.", "The remaining notes are on the crystal's structure and ground state.", "In an intermetallic compound, boride, carbide or silicide of a transition metal, the gap in r²SCAN can be too wide as well as too narrow.", "With spin–orbit coupling a gap in r²SCAN is usually too narrow, so it needn't be nearer the real one than the gap without."], "caution": "Some of these results are doubtful; see the notes after them.", "structure": {"cell": {"a": 6.018}, "sites": [["Ta", "4a", 0, 0, 0], ["Pt", "4c", 0.25, 0.25, 0.25], ["Ga", "4b", 0.5, 0.5, 0.5]], "relaxed_in": "r²SCAN", "starting_structure": "a calculated one from the Open Quantum Materials Database"}, "values": {"host_band_gap_eV": 1.63, "stable_charges": null, "transition_levels": [{"charges": "+1/0", "above_valence_band_eV": 0.64, "below_conduction_band_eV": 0.99}, {"charges": "0/-1", "above_valence_band_eV": 0.74, "below_conduction_band_eV": 0.89}, {"charges": "-1/-2", "above_valence_band_eV": 0.83, "below_conduction_band_eV": 0.8}, {"charges": "-2/-3", "above_valence_band_eV": 1.02, "below_conduction_band_eV": 0.61}]}, "ground_state": {"method": "r²SCAN", "program": "our DFT code", "energy_above_hull_meV_per_atom": 0, "magnetic_order": "none"}, "notes_on_the_results": {"notes": ["Charges from +3 to −3 were calculated, in a supercell of 48 atoms whose images lie 10.4 Å apart. There, at one mean-value k-point, away from Γ, VASP relaxed 17 defect structures with PBEsol, and then, with r²SCAN, the best at each charge that the defect held. A relaxation stops, often at its first step in the second functional, once it is predicted to gain under 4 meV more in the first or 8 meV in the second, and that gain is counted. One that runs out of steps may have up to 50 meV left. The size correction (after Kumagai and Oba) uses a static permittivity of 24.", "VASP then ran HSE06 on five of the defect's structures and on the perfect cell, with the atoms held. Those are the states that were stable in r²SCAN or might become so, and the hybrid hasn't tested any other charge. The valence-band top is the perfect cell's highest level, moved by HSE06's own step from its k-point to the true top, and the gap of 1.6 eV is HSE06's by our DFT code. These values leave out spin–orbit coupling, which narrows the ground state's gap by 0.16 eV. The step from the perfect cell's highest filled level to the valence-band top is 0.08 eV, by two HSE06 runs in our DFT code on r²SCAN's structures: the perfect supercell at its one k-point, and the crystal's own cell on a k-mesh. Having only one k-point shifts that level, usually downwards through the exact exchange, and counting the step from it cancels that error.", "The study in r²SCAN has these doubts. The charge 0 misses being stable by 0.14 eV. But its hole is taken to move with the valence-band top from r²SCAN to HSE06, which adds 0.21 eV, while those at +1 aren't, in much the same structure. So it may be stable, and its energy and levels aren't settled. A separate search, for the crystal's doping limits, found this defect lower, with a formation energy at the valence-band top of 7.52 eV at a charge of −4 and 8.78 eV at −5. So which charges are stable isn't settled, nor is any level or energy that this undercuts. Whether a charge more positive than 0 is stable isn't known, since that turns on an energy that this method can't give. The hybrid ran only on its structures, so a level beside a charge of −4 and −5 isn't settled here either.", "As the Fermi level rises through the gap, the defect's charge seems to go from +1 to 0, then −1, then −2, then −3. (+1/0) lies 0.64 eV above the valence-band top and 0.99 eV below the conduction-band bottom. (0/−1) lies 0.74 eV above the valence-band top and 0.89 eV below the conduction-band bottom. (−1/−2) lies 0.83 eV above the valence-band top and 0.80 eV below the conduction-band bottom. (−2/−3) lies 1.02 eV above the valence-band top and 0.61 eV below the conduction-band bottom.", "Counting from the valence-band top, the study from r²SCAN's energies, in the same gap, has (+1/−1) at 0.73 eV; (−1/−2) at 0.90 eV; (−2/−3) at 1.07 eV. Not all of that study's levels are settled.", "At a charge of +1, its 4 nearest Pt (at first 2.61 Å away) move about 0.05 Å inwards, and its 6 nearest Ga (at first 3.01 Å away) move about 0.05 Å outwards. At a charge of 0, with one unpaired electron and 39% of the atoms' spin on two Pt and two Ta, its 4 nearest Pt (at first 2.61 Å away) move by under 0.05 Å on average, and its 6 nearest Ga (at first 3.01 Å away) move by under 0.05 Å on average. At a charge of −1, with two unpaired electrons and 40% of the atoms' spin on three Pt and two Ta, its 4 nearest Pt (at first 2.61 Å away) move by under 0.05 Å on average, and its 6 nearest Ga (at first 3.01 Å away) move by under 0.05 Å on average. At a charge of −2, with three unpaired electrons, its 4 nearest Pt (at first 2.61 Å away) move about 0.05 Å outwards, and its 6 nearest Ga (at first 3.01 Å away) move about 0.05 Å inwards. At a charge of −3, with two unpaired electrons and 52% of the atoms' spin on three Pt and five Ta, its 4 nearest Pt (at first 2.61 Å away) move about 0.1 Å outwards, and its 6 nearest Ga (at first 3.01 Å away) move about 0.1 Å inwards.", "The charges 0, −1 and −2 are stable by 0.10 eV at most, which is within this method's error, so they may not all be stable."]}, "run_times": {"this_property": ["Our DFT code, r²SCAN single point (3 atoms, 6×6×6 k-mesh): 5 s on 4 vCPUs (Intel Xeon).", "Our DFT code, HSE06 single point with band energies (3 atoms, 7×7×7 k-mesh, bands at 3 k-points): 15 s on 16 vCPUs (AMD EPYC).", "Our DFT code, r²SCAN single point with band energies (3 atoms, 7×7×7 k-mesh, bands at 4 k-points): 6 s on 4 vCPUs (Intel Xeon).", "Our DFT code, r²SCAN DFPT Γ-point phonons, permittivity and Born charges with their ground state (3 atoms, 432 k-points, 1,024-point k-mesh for the density and further k-points of its own for the field's response): 24 s on 4 vCPUs (AMD EPYC).", "pydefect, finite-size charge corrections, 24 runs: 2 to 4 s each on 4 vCPUs, summing to 53 s.", "Our DFT code, HSE06 single point of the perfect supercell for the step to the valence-band top (48 atoms, 1 k-point): 58 s on 16 vCPUs (Intel Xeon).", "Our DFT code, HSE06 single point with band edges for the step to the valence-band top (3 atoms, 392 k-points): 21 s on 16 vCPUs (Intel Xeon).", "Its runs, timed or not, include those on the perfect crystal, and the semilocal search for the defect's structures."]}}